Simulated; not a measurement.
{"formula": "Ca4PuZr3N8", "space_group": "R-3m", "property": "band gap", "method": {"name": "HSE06, without phonons or spin–orbit coupling", "program": "dft", "known_error": "We have no test on such magnets, and in our tests on four magnetic dioxides of actinides HSE06 missed the measured gap by 0.3 eV on average."}, "notes": ["Whether the gap is direct is left open, since the calculated cell is nearly 4 copies of a smaller one, whose bands it folds together.", "HSE06 with spin–orbit coupling isn't set up here for magnets.", "Spin–orbit coupling, which is left out, splits a partly filled f shell, and may change this gap markedly.", "The remaining notes are on the crystal's structure and ground state.", "A partly filled 5f shell has several states in r²SCAN, and a calculation can end in one that is up to 0.1 eV per atom above the lowest, with another gap and another ranking of the magnetic orders. In our tests, r²SCAN's volumes for metals with moments on plutonium ran from 6% too small to 10% too large.", "The ground state's moments on plutonium are the spins alone, without the orbital moments that spin–orbit coupling brings. The real moments on plutonium, and their order, may be quite different, and in many such metals they vanish.", "DFT can miss strong correlation in the 5f bands of plutonium, so the real states at the Fermi level may be quite different.", "r²SCAN can give a metal moments that are too large, or that the real one lacks, and can choose the wrong order."], "caution": "The crystal's structure or ground state is in some doubt; see the notes after the results.", "values": {"band_gap_eV": 1.19, "gap_type": null, "least_direct_gap_eV": null, "band_gap_with_spin_orbit_eV": null}, "structure": {"cell": {"a": 6.716, "c": 16.837}, "sites": [["Ca", "3a", 0, 0, 0], ["Ca", "9e", 0.5, 0, 0], ["Pu", "3b", 0, 0, 0.5], ["Zr", "9d", 0.5, 0, 0.5], ["N", "6c", 0, 0, 0.2392], ["N", "18h", 0.1627, 0.8373, 0.095]], "relaxed_in": "r²SCAN", "starting_structure": "a calculated one from the Alexandria database"}, "ground_state": {"method": "r²SCAN", "program": "dft", "energy_above_hull_meV_per_atom": 8, "band_gap_eV": 0.0, "band_gap_with_spin_orbit_eV": 0.0, "magnetic_order": "ferromagnetic", "kind_of_order_is_decided_in_this_method": false}, "notes_on_the_results": {"notes": ["The structure was relaxed as a metal's, since r²SCAN leaves it no gap.", "The remaining notes are on the crystal's structure and ground state.", "The magnetic order is undecided, since an order that lay near or below parallel spins in rougher runs has no final run on this structure.", "A distortion to a lower symmetry shifts atoms by up to 0.01 Å, which is averaged out in the structure that is given.", "The ground state's bands, in r²SCAN, touch or overlap only slightly, and that functional can close a real gap."]}, "run_times": {"this_property": ["HSE06 single point, 2 runs (16 atoms, 4×4×4 k-mesh, spin-polarised): 4.9 to 5.0 min each on 16 vCPUs (Intel Xeon).", "PBEsol+U single point, 2 runs (16 atoms, 16 k-points, spin-polarised): 21 to 23 s each on 4 vCPUs (Intel Xeon).", "PBEsol+U search for the lowest filling of the orbitals (16 atoms, 16 k-points, spin-polarised, light settings): 3.1 min on 4 vCPUs (Intel Xeon).", "Together these used 2.9 vCPU-hours."]}}